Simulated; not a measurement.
{"formula": "Sr2ScTeO6", "space_group": "R-3", "property": "optical response and colour of a metal", "method": {"name": "r²SCAN", "program": "dft", "known_error": "In our tests on 21 metals, its reflectance near 633 nm missed the measured one by 4 percentage points in the median, but by 19 to 28 in copper, TiN and AuAl₂, and in an earlier test by 38 in VN."}, "notes": ["The spectrum is that of independent particles, without local fields or spin–orbit coupling. The free electrons' damping isn't calculated, but taken as 0.1 eV. The transitions between bands are smeared by 0.1 eV, and their lifetimes, which would smooth peaks and dips, are left out.", "A reflectance is a flat surface's at normal incidence, and the colour is that of its mirror reflection in daylight. They and ε are means over polarisations. The film is free-standing and has that mean ε, and the sunlight is AM1.5G. The sphere is far smaller than the wavelength, and a value for a range is a mean over photon energy.", "The lowest plasmon is taken as the first energy at which ε₁ rises through zero with an ε₂ under 2, or under 5 if that zero is sharp. The strongest peak of energy loss can lie far higher."], "caution": "The crystal's structure or ground state is in some doubt; see the notes after the results.", "values": {"unscreened_plasma_energy_of_free_electrons_eV": 2.36, "polarisation_of_plasmon_and_onset": "none, as they are those of the mean ε", "lowest_plasmon_eV": 1.11, "interband_onset_eV": 2.88, "width_of_clear_window_above_plasmon_eV": 1.77, "reflectance_percent": {"450 nm": 15, "550 nm": 11, "633 nm": 9, "650 nm": 8}, "permittivity_at_633_nm": {"ε1": 3.4, "ε2": 0.07}, "interband_ε2": {"0.5 eV": 0.0, "0.75 eV": 0.0, "1 eV": 0.0, "1.25 eV": 0.0, "1.5 eV": 0.0, "2 eV": 0.0, "3 eV": 1.0, "5 eV": 0.89}, "colour_CIELAB": {"L*": 39, "a*": -1, "b*": -10, "C*": 10}, "sunlight_absorbed_by_an_opaque_piece_percent": 79, "daylight_through_a_10_nm_film_percent": 97, "width_of_hyperbolic_range_eV": 0.0, "absorption_of_a_small_sphere_in_water_um2_per_um3": {"400 to 700 nm": 1.5, "700 to 1350 nm": 3.3}, "mean_interband_ε2_from_800_to_2500_nm": 0.0}, "structure": {"cell": {"a": 5.79, "c": 13.997}, "sites": [["Sr", "6c", 0, 0, 0.2504], ["Sc", "3a", 0, 0, 0], ["Te", "3b", 0, 0, 0.5], ["O", "18f", 0.0048, 0.441, 0.2493]], "relaxed_in": "r²SCAN", "starting_structure": "a calculated one from the Alexandria database"}, "ground_state": {"method": "r²SCAN", "program": "dft", "energy_above_hull_meV_per_atom": 115, "magnetic_order": "none", "kind_of_order_is_decided_in_this_method": false}, "notes_on_the_results": {"notes": ["The free electrons' plasma energy is 2.36 eV (2.4 across c and 2.3 along c). With the transitions between bands, the lowest plasmon lies at 1.11 eV, where the mean ε₁ rises through zero and ε₂, with the free electrons' part, is 0.41. By axis, the lowest plasmons are: 1.11 eV across c and 1.10 eV along c.", "Up to 8 eV, the mean ε₂ of the transitions between bands has a local peak of 3.6 at 4.0 eV. It first reaches 1 at 2.88 eV. It stays under 1 from the plasmon up to 2.88 eV, which is a clear window of 1.77 eV.", "Between 0.5 and 5 eV, a small sphere of it in water absorbs with its most prominent peak at 0.83 eV, where its cross-section for each volume is 91 μm² per μm³ and ε is −3.3 + 0.93i for the polarisation that absorbs most. The sphere's plasmon needs ε₁ near −3.5 and a small ε₂.", "The remaining notes are on the crystal's structure and ground state.", "The magnetic order is undecided, since the lowest states are too close to rank with confidence.", "By the formula's charges, its Te has a partly filled s shell, so in the real crystal those ions may split into two valences and open a gap. In our tests BaBiO₃, SrBiO₃ and BiO₂ were metals with one Bi site, but had gaps in lower forms with two."]}, "run_times": {"this_property": ["r²SCAN single point with independent-particle optics (10 atoms, 448 k-points, 112-point k-mesh for the optics, 100 bands, k·p interpolation between the k-points): 31 s on 4 vCPUs (AMD EPYC)."]}}